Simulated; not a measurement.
{"formula": "Nb3V3Pt2", "space_group": "R32", "property": "a calculation that gave no result", "of": {"calculation": "magnetocrystalline anisotropy", "settings": {"functional": "r2SCAN", "self-consistent": false}}, "method": {"name": "magnetocrystalline anisotropy, for the crystal as relaxed in r²SCAN", "program": "dft"}, "notes": ["The remaining notes are on the crystal's structure and ground state.", "A non-collinear magnetic order, of which none was calculated, may be lower.", "r²SCAN can give a metal moments that are too large, or that the real one lacks, and can choose the wrong order."], "structure": {"cell": {"a": 7.058, "c": 8.715}, "sites": [["Nb", "9d", 0.2569, 0, 0], ["V", "9e", 0.7583, 0, 0.5], ["Pt", "6c", 0, 0, 0.2488]], "relaxed_in": "r²SCAN", "starting_structure": "a calculated one from the Open Quantum Materials Database"}, "ground_state": {"method": "r²SCAN", "program": "dft", "energy_above_hull_meV_per_atom": 29, "magnetic_order": "ferrimagnetic"}, "notes_on_the_results": {"notes": ["The anisotropy is not settled, since the spins' response to spin–orbit coupling comes out unstable. An unstable response may be the method's fault, or the calculated collinear order may be no minimum."]}, "run_times": {"this_calculation": ["r²SCAN single point with force-theorem magnetic anisotropy, stopped by an error, 3 runs (8 atoms, 405 k-points, spin-polarised): 1.9 to 3.4 min each on 16 vCPUs (Intel Xeon), summing to 7.4 min."]}}